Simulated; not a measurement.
{"formula": "MgNi2O4", "space_group": "P-1", "property": "refractive index and optical absorption", "method": {"name": "r²SCAN+U by independent particles, moved to HSE06's gap, without excitons, local fields, phonons or spin–orbit coupling", "program": "dft", "known_error": "We have no test on magnets, and in our tests on 54 other crystals with direct gaps over 1.2 eV, it missed the refractive index measured below the gap by 3% on average."}, "notes": ["Local fields, which are strong in an O–O pair, would lower the index most along its bond, and can halve the birefringence.", "The onsets share the error of HSE06's gap. In our tests on 44 magnetic insulators of 3d metals, HSE06 missed the measured gap, mostly an edge of absorption, by 0.7 eV on average, and was usually too wide.", "The remaining notes are on the crystal's structure and ground state.", "In our tests on oxides of divalent Mn or Ni, the gap in r²SCAN with a U was mostly too narrow, by up to 1.8 eV.", "r²SCAN+U can choose the wrong magnetic order, or give one to a crystal that really has none."], "caution": "Some of these results are doubtful; see the notes after them.", "values": {"refractive_index_at_long_wavelengths": 2.27, "electronic_permittivity": 5.16, "refractive_index_at_589_nm": 2.75, "refractive_index_at_589_nm_by_polarisation": {"at 43° from a": 2.19, "at 42° from c": 2.69, "at 4° from b": 3.26}, "birefringence_at_long_wavelengths": 0.437, "birefringence_at_589_nm": 1.068, "abbe_number": null, "onset_of_direct_absorption_at_1_per_μm_eV": 2.09, "onset_above_band_gap_eV": 0.06, "onset_of_direct_absorption_at_10_per_μm_eV": 2.7, "direct_absorption_at_589_nm_per_μm": 2.3, "efficiency_of_an_ideal_solar_cell_0.5_μm_thick_by_direct_absorption_percent": 19.9}, "structure": {"cell": {"a": 2.941, "b": 6.785, "c": 7.42, "alpha": 71.87, "beta": 88.53, "gamma": 78.7}, "sites": [["Mg", "2i", 0.1931, 0.0945, 0.1402], ["Ni", "2i", 0.0814, 0.3646, 0.7718], ["Ni", "2i", 0.3632, 0.8069, 0.5485], ["O", "2i", 0.0473, 0.3227, 0.2795], ["O", "2i", 0.2623, 0.0378, 0.6449], ["O", "2i", 0.343, 0.8026, 0.0597], ["O", "2i", 0.4414, 0.5995, 0.4271]], "relaxed_in": "r²SCAN+U (U = 2.4 eV on Ni)", "starting_structure": "a calculated one from the Alexandria database"}, "ground_state": {"method": "r²SCAN+U", "program": "dft", "energy_above_hull_meV_per_atom": 125, "magnetic_order": "antiferromagnetic"}, "notes_on_the_results": {"notes": ["Every transition is moved up by 1.37 eV, which makes the least direct gap 2.09 eV, as in HSE06. The band gap in HSE06 is 2.03 eV, and without phonons nothing is absorbed between the two.", "The transition across r²SCAN+U's least direct gap is weak: its Kane energy 2|p|²/m is 0.06 eV, as a mean over polarisations. No transition at that point up to 3.0 eV higher has a mean Kane energy of 1 eV.", "Some polarisation reaches 1 per μm at 2.09 eV, and at 2.20 eV all of them do, a spread of 0.11 eV. The first polarisation lies nearly perpendicular to the ac plane and the last at 25° from a, 80° apart.", "Up to 9 eV, the mean ε₂, smoothed by 0.1 eV, has peaks of 3.7 at 4.3 eV and 4.1 at 5.6 eV.", "Light of 589 nm lies above the direct gap, so the index there is the real part of a complex one, which we haven't tested and which can change fast with the wavelength. The mean index rises by 0.0828 from 656 to 486 nm, for an Abbe number of 21.1, which doesn't count, since the crystal absorbs at or near those wavelengths.", "Sunlight (AM1.5G) offers 13.9 mA/cm² above the band gap of 2.03 eV, of which a film 500 nm thick on a mirror, with no reflection at its front, absorbs 12.5 by direct transitions. With only the radiative loss of a perfect absorber with that gap, a film's efficiency would be 19.9%. That is as uncertain as the absorption near the edge.", "The shift exceeds the gap that it corrects, so the strength of the absorption near the edge is uncertain. Where that absorption is strong, the index is uncertain too, even at long wavelengths. In a magnet one shift for all transitions is crude, and those within an ion's own shell, which colour many such crystals, are missing.", "The remaining notes are on the crystal's structure and ground state.", "Another structure of this formula, one from our own calculations in space group Imma, lies 121 meV per atom below the crystal."]}, "run_times": {"this_property": ["HSE06 single point with band energies (28 atoms, 36 k-points, bands at 6 k-points, spin-polarised): 70 s on 16 vCPUs (AMD EPYC).", "r²SCAN+U single point with independent-particle optics (28 atoms, 160 k-points, 80-point k-mesh for the optics, 248 bands, k·p interpolation between the k-points, spin-polarised): 2.9 min on 16 vCPUs (AMD EPYC).", "r²SCAN+U single point with independent-particle optics (28 atoms, 160 k-points, 1 k-point for the optics, 74 empty bands, spin-polarised): 3.2 min on 16 vCPUs (AMD EPYC).", "Together these used 1.9 vCPU-hours."]}}